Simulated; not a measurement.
{"formula": "ScPtAu2", "space_group": "I-4m2", "property": "optical response and colour of a metal", "method": {"name": "r²SCAN", "program": "dft", "known_error": "In our tests on 21 metals, its reflectance near 633 nm missed the measured one by 4 percentage points in the median, but by 19 to 28 in copper, TiN and AuAl₂, and in an earlier test by 38 in VN."}, "notes": ["The spectrum is that of independent particles, without local fields or spin–orbit coupling. The free electrons' damping isn't calculated, but taken as 0.1 eV. The transitions between bands are smeared by 0.1 eV, and their lifetimes, which would smooth peaks and dips, are left out.", "A reflectance is a flat surface's at normal incidence, and the colour is that of its mirror reflection in daylight. They and ε are means over polarisations. The film is free-standing and has that mean ε, and the sunlight is AM1.5G. The sphere is far smaller than the wavelength, and a value for a range is a mean over photon energy. The dip is the lowest clear local minimum from 390 to 750 nm, and its place is only rough.", "r²SCAN puts the filled d bands of Au too high, so any transitions from them begin too low, in a true metal by some tenths of an eV.", "The lowest plasmon is taken as the first energy at which ε₁ rises through zero with an ε₂ under 2, or under 5 if that zero is sharp. The strongest peak of energy loss can lie far higher. Over 8 eV ε₁ often grazes zero, so the plasmon can be many eV wide, and another zero could have counted. Its energy hasn't been tested against measurement."], "values": {"unscreened_plasma_energy_of_free_electrons_eV": 4.72, "least_unscreened_plasma_energy_over_polarisations_eV": 4.36, "polarisation_of_plasmon_and_onset": "along c", "lowest_plasmon_eV": 10.6, "interband_onset_eV": 0.55, "reflectance_percent": {"450 nm": 51, "550 nm": 54, "633 nm": 56, "650 nm": 56}, "permittivity_at_633_nm": {"ε1": 7.5, "ε2": 29}, "dip_in_reflectance": {"wavelength_nm": 440, "reflectance_percent": 50}, "interband_ε2": {"0.5 eV": 1.0, "0.75 eV": 6.6, "1 eV": 9.4, "1.25 eV": 13, "1.5 eV": 16, "2 eV": 27, "3 eV": 19, "5 eV": 12}, "colour_CIELAB": {"L*": 79, "a*": -1, "b*": 2, "C*": 3}, "sunlight_absorbed_by_an_opaque_piece_percent": 47, "daylight_through_a_10_nm_film_percent": 17, "width_of_hyperbolic_range_eV": 0.0, "absorption_of_a_small_sphere_in_water_um2_per_um3": {"400 to 700 nm": 10, "700 to 1350 nm": 4.4}, "mean_interband_ε2_from_800_to_2500_nm": 9.6}, "structure": {"cell": {"a": 4.035, "c": 8.366}, "sites": [["Sc", "2a", 0, 0, 0], ["Pt", "2c", 0, 0.5, 0.25], ["Au", "2b", 0, 0, 0.5], ["Au", "2d", 0, 0.5, 0.75]], "relaxed_in": "r²SCAN", "starting_structure": "a calculated one from the Alexandria database"}, "ground_state": {"method": "r²SCAN", "program": "dft", "energy_above_hull_meV_per_atom": 41, "magnetic_order": "none"}, "notes_on_the_results": {"notes": ["The free electrons' plasma energy is 4.72 eV (4.4 across c and 5.4 along c). The plasmon is given for light polarised along c, where the crystal conducts best. That polarisation's ε₁ first rises through zero at 1.05 eV, but with an ε₂ of 7.3 that is too damped to count as a plasmon. The lowest zero that is sharp, or has little loss, is the plasmon at 10.60 eV.", "Up to 8 eV, the mean ε₂ of the transitions between bands has a local peak of 31 at 1.9 eV. For light polarised along c, the ε₂ of the transitions between bands first reaches 1 at 0.55 eV. A clear window, in which it stays under 1 just above the plasmon, is looked for only where the plasmon lies under 5 eV.", "At 633 nm, by axis, ε is 3.8 + 33i across c and 15 + 19i along c. Depending on the polarisation, it reflects 60% across c and 48% along c, a contrast of 12 points.", "Between 0.5 and 5 eV, a small sphere of it in water absorbs with its most prominent peak at 1.00 eV, where its cross-section for each volume is 7.4 μm² per μm³ and ε is −3.4 + 6.8i for the polarisation that absorbs most. By 5 eV that cross-section has risen further, to 48. The sphere's plasmon needs ε₁ near −3.5 and a small ε₂.", "From 2.94 eV to 3.36 eV, ε₁ is negative for one polarisation and positive for another, and that is the widest of several such stretches. But to count as hyperbolic it has to be larger in size than ε₂ in both, and no such range is 0.05 eV wide. Within that stretch it comes nearest at 3.32 eV, where ε is −1.4 + 16i across c and 2.6 + 27i along c."]}, "run_times": {"this_property": ["r²SCAN single point with independent-particle optics (4 atoms, 864 k-points, 65 bands, k·p interpolation between the k-points): 74 s on 4 vCPUs (Intel Xeon)."]}}